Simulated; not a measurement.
{"material": "amorphous SiO₂/largely crystalline HfO₂ with an oxide layer of 75% B and 25% Li", "family": "dipole layers between amorphous silica and largely crystalline hafnia", "design": {"dopant": "Li", "codopant": "B", "share": 75}, "added_cations_1e14_per_cm2": {"B": 5.44, "Li": 1.81}, "method": "Learned potentials made this structure. NEP89 quenched the two films, and PET-MAD relaxed them, and then, with every mass set to 25 u, melted the middle of the stack at 5000 K, held it at 3200 K for 4.5 ps, cooled it to 1400 K in 9 ps and then to 100 K, and relaxed it. r²SCAN at 500 eV (PAW, Γ point, dipole correction) then relaxed it for up to 12 steps, towards 0.12 eV/Å. Atoms tagged 0 stayed where the potentials put them, and those tagged 2 moved as one body. The undoped stacks' and crystalline oxides' values were calculated beforehand in the DFT code, with the same PAW files. A threshold shift is the vacuum step of a blank, which is the same stack with a layer of HfO₂, less this stack's.", "check_against_measurements": "This method missed its check: for six elements, differences between mean shifts were 0.32 V off, where 0.25 was allowed and predicting no change gives 0.44. That supports a large change's direction, and not its size. The other quantities are unchecked. No measured shift was compared for B. No measured shift was compared for Li.", "limits": "There is no silicon channel, gate metal or fixed charge, and the layer was put at the interface by hand. The potentials have no explicit long-range electrostatics. PET-MAD's energies favour large dipoles more than r²SCAN's do, so it probably exaggerates differences between layers. The slab's free faces can set its gap. The melt's height is fixed by an assumed volume for each oxide, which the added thickness mostly repeats.", "note": "This is one small glass. Its step scatters from glass to glass by 0.6 to 1.2 V, depending on the layer, so only the mean of many is a prediction. A state's shares are as the DFT code divides it among the atoms, and another division would give other shares.", "zero_of_the_shifts": "The blank only adds HfO₂ to HfO₂, which should shift nothing, yet its vacuum step lies 0.26 ± 0.05 V from that of the stack with no layer, for an unknown cause. So the zero of these shifts is unsure by about that much, and those from the blank were mostly more negative than the measured ones.", "threshold_shift_of_all_cells_V": {"mean": -0.619, "standard_error": 0.096, "cells": 128, "mean_from_the_stack_with_no_layer": -0.355}, "r2SCAN": {"vacuum_step_hafnia_less_silica_eV": -2.103, "slab_gap_eV": 3.888, "highest_filled_state_shares": {"O": 0.93, "Si": 0.0, "Hf": 0.04, "B": 0.03, "Li": 0.0}, "lowest_empty_state_shares": {"O": 0.39, "Si": 0.0, "Hf": 0.61, "B": 0.0, "Li": 0.0}, "threshold_shift_V": 0.242, "largest_force_left_eV_per_angstrom": 0.056, "dopants": {"B": {"effective_coordination_number": 2.77, "oxygen_bond_angstrom": 1.355, "share_of_its_oxygens_on_Si": 0.0, "share_of_its_oxygens_on_Hf": 0.8}, "Li": {"effective_coordination_number": 3.03, "oxygen_bond_angstrom": 2.007, "share_of_its_oxygens_on_Si": 0.33, "share_of_its_oxygens_on_Hf": 0.33}}, "Si_O_Si_bridges": 46, "oxygens_on_one_Si": 4, "O_O_bonds": 0}, "structure_from_the_learned_potentials": {"cell_angstrom": [10.5, 10.5, 28.0], "elements": "O O O O Si O Si O O O O O Si O O Si Si Si O Si Si O O O Si O Si O O Si O O O Si O O O O O Si Si O O Si O O O O O Si Si O O O O O O Si Si O Si O O O Si Si O O Si O O Si O Hf Hf O O O O O O O O O O O O Hf O O Hf Hf O O O Hf Hf O O Hf O Hf Hf O Hf Hf Hf Hf O O Hf O Hf O O O O O O O O O O Hf O O O O Hf Hf Hf Hf O O O O Hf O Hf O O Hf O O O O O O B O O B B B O O Li O O B Li B", "tags": "010011110010000101000110111100010010000011101100100010111111000110101101212112222211122112221222111211121121112222121111211121222112122222212111111111111111111111", "positions_angstrom": [[7.958, 3.794, 7.468], [6.112, 8.509, 9.879], [5.118, 6.359, 5.168], [9.864, 5.05, 5.917], [2.949, 9.628, 9.358], [0.666, 3.09, 9.52], [3.317, 4.373, 10.754], [6.013, 10.331, 11.78], [9.252, 0.925, 7.619], [0.346, 1.408, 5.486], [4.515, 3.515, 11.407], [6.62, 9.999, 7.482], [1.799, 3.466, 8.43], [5.679, 4.941, 7.256], [5.818, 0.955, 5.309], [0.784, 8.198, 11.668], [1.825, 1.175, 6.164], [6.0, 8.736, 11.498], [1.164, 7.209, 6.375], [4.845, 2.131, 5.859], [5.746, 4.946, 5.624], [6.347, 3.667, 9.526], [6.888, 2.308, 11.719], [1.703, 10.051, 6.169], [0.604, 3.301, 11.12], [4.792, 7.908, 12.223], [8.539, 7.18, 11.999], [6.816, 4.783, 11.921], [5.318, 7.782, 7.497], [0.31, 5.913, 6.949], [3.46, 8.271, 5.823], [1.901, 4.202, 11.534], [8.858, 8.914, 8.648], [5.643, 9.071, 8.431], [3.158, 8.522, 10.473], [2.117, 8.838, 8.248], [7.311, 4.863, 5.159], [4.976, 3.59, 5.107], [1.847, 2.175, 7.452], [2.095, 8.552, 6.649], [9.554, 7.545, 9.252], [1.113, 9.753, 11.936], [7.864, 0.503, 10.059], [9.296, 1.217, 5.99], [9.922, 7.928, 12.482], [3.158, 3.862, 9.209], [4.357, 10.012, 8.749], [9.771, 6.56, 7.974], [8.64, 6.82, 10.412], [6.4, 3.652, 7.94], [5.002, 7.804, 5.897], [8.697, 2.614, 5.414], [0.428, 7.853, 10.107], [8.28, 0.032, 5.44], [10.339, 0.212, 9.852], [5.711, 7.576, 15.432], [3.719, 5.938, 10.818], [9.009, 0.035, 8.979], [7.358, 0.76, 11.617], [1.998, 7.302, 12.3], [6.719, 10.214, 5.844], [3.318, 1.574, 5.586], [5.481, 2.404, 7.37], [0.822, 1.824, 11.778], [0.998, 0.488, 10.909], [8.514, 4.124, 5.971], [2.344, 0.475, 9.992], [6.064, 8.851, 5.22], [6.111, 3.608, 11.118], [7.336, 8.203, 12.205], [1.253, 4.799, 7.681], [3.438, 7.353, 11.521], [6.23, 2.412, 21.069], [8.622, 9.656, 18.66], [7.695, 2.41, 22.461], [10.436, 8.974, 17.937], [7.253, 2.522, 17.383], [0.977, 5.913, 21.072], [0.977, 9.417, 21.068], [0.98, 2.416, 21.078], [8.953, 9.426, 20.871], [3.741, 7.666, 22.828], [7.277, 9.416, 17.145], [5.966, 3.648, 15.476], [9.925, 4.05, 19.137], [6.547, 4.158, 22.891], [3.704, 9.427, 20.872], [8.472, 4.196, 12.974], [2.302, 0.41, 18.566], [3.739, 4.164, 22.838], [5.117, 7.661, 21.362], [7.7, 5.91, 22.46], [4.815, 5.946, 17.329], [1.302, 7.665, 22.881], [8.955, 2.414, 20.879], [5.111, 0.663, 21.361], [5.998, 4.169, 17.489], [4.775, 0.692, 19.26], [7.324, 5.85, 17.21], [10.361, 0.666, 21.363], [9.123, 0.737, 17.027], [6.218, 7.648, 17.485], [3.531, 9.33, 18.763], [6.552, 7.661, 22.887], [3.495, 6.034, 18.763], [0.644, 0.742, 17.34], [7.7, 9.414, 22.458], [3.454, 2.239, 18.765], [10.103, 0.809, 19.244], [0.374, 7.819, 15.894], [2.449, 5.913, 22.458], [6.227, 9.412, 21.072], [2.448, 2.414, 22.466], [8.987, 4.165, 22.835], [1.28, 10.063, 15.873], [1.296, 0.663, 22.89], [10.442, 2.09, 15.423], [7.368, 4.169, 19.141], [2.446, 7.695, 18.523], [7.385, 0.694, 19.123], [8.986, 0.662, 22.836], [10.263, 6.58, 17.848], [2.214, 4.738, 17.987], [8.652, 5.74, 18.754], [6.544, 0.663, 22.887], [4.671, 2.264, 17.268], [3.738, 0.666, 22.834], [1.299, 4.167, 22.893], [10.364, 7.666, 21.359], [8.6, 2.439, 18.838], [6.097, 0.687, 17.466], [10.363, 4.162, 21.367], [7.899, 7.71, 18.925], [8.954, 5.916, 20.875], [8.992, 7.667, 22.828], [3.707, 5.911, 20.875], [2.448, 9.418, 22.456], [3.704, 2.418, 20.88], [5.112, 4.159, 21.366], [3.38, 6.775, 14.884], [6.228, 5.909, 21.076], [8.742, 0.903, 14.855], [5.0, 7.675, 19.242], [6.673, 1.195, 15.393], [9.683, 9.562, 14.833], [8.384, 0.566, 12.859], [1.64, 2.548, 17.6], [8.524, 6.156, 13.249], [0.321, 9.204, 15.484], [4.806, 9.474, 17.282], [1.006, 4.219, 16.006], [0.195, 3.425, 15.137], [4.54, 7.151, 15.139], [0.073, 7.751, 17.289], [7.907, 2.828, 14.393], [10.195, 4.09, 14.109], [1.678, 6.177, 15.284], [4.612, 4.073, 19.19], [9.668, 3.888, 11.464], [1.566, 3.869, 17.2], [9.332, 7.626, 14.407], [6.728, 2.611, 15.129]]}, "structure_after_r2SCAN": {"cell_angstrom": [10.5, 10.5, 28.0], "elements": "O O O O Si O Si O O O O O Si O O Si Si Si O Si Si O O O Si O Si O O Si O O O Si O O O O O Si Si O O Si O O O O O Si Si O O O O O O Si Si O Si O O O Si Si O O Si O O Si O Hf Hf O O O O O O O O O O O O Hf O O Hf Hf O O O Hf Hf O O Hf O Hf Hf O Hf Hf Hf Hf O O Hf O Hf O O O O O O O O O O Hf O O O O Hf Hf Hf Hf O O O O Hf O Hf O O Hf O O O O O O B O O B B B O O Li O O B Li B", "tags": "010011110010000101000110111100010010000011101100100010111111000110101101212112222211122112221222111211121121112222121111211121222112122222212111111111111111111111", "positions_angstrom": [[7.958, 3.794, 7.468], [6.128, 8.486, 9.868], [5.118, 6.359, 5.168], [9.864, 5.05, 5.917], [2.97, 9.566, 9.378], [0.672, 3.054, 9.508], [3.298, 4.292, 10.793], [6.046, 10.273, 11.767], [9.252, 0.925, 7.619], [0.346, 1.408, 5.486], [4.471, 3.357, 11.396], [6.62, 9.999, 7.482], [1.799, 3.466, 8.43], [5.679, 4.941, 7.256], [5.818, 0.955, 5.309], [0.756, 8.11, 11.664], [1.825, 1.175, 6.164], [6.025, 8.676, 11.49], [1.164, 7.209, 6.375], [4.845, 2.131, 5.859], [5.746, 4.946, 5.624], [6.327, 3.619, 9.524], [6.922, 2.265, 11.715], [1.703, 10.051, 6.169], [0.57, 3.235, 11.107], [4.792, 7.895, 12.226], [8.519, 7.027, 11.97], [6.728, 4.712, 11.917], [5.318, 7.782, 7.497], [0.31, 5.913, 6.949], [3.46, 8.271, 5.823], [1.868, 4.13, 11.549], [8.858, 8.914, 8.648], [5.643, 9.071, 8.431], [3.205, 8.375, 10.397], [2.117, 8.838, 8.248], [7.311, 4.863, 5.159], [4.976, 3.59, 5.107], [1.847, 2.175, 7.452], [2.095, 8.552, 6.649], [9.532, 7.53, 9.246], [1.029, 9.668, 11.965], [7.844, 0.513, 9.984], [9.296, 1.217, 5.99], [9.926, 7.717, 12.473], [3.146, 3.865, 9.224], [4.357, 10.012, 8.749], [9.771, 6.56, 7.974], [8.618, 6.75, 10.368], [6.4, 3.652, 7.94], [5.002, 7.804, 5.897], [8.697, 2.614, 5.414], [0.41, 7.821, 10.095], [8.28, 0.032, 5.44], [10.346, 0.182, 9.842], [5.694, 7.225, 15.224], [3.768, 5.83, 10.929], [9.022, 0.026, 8.96], [7.372, 0.704, 11.542], [2.003, 7.255, 12.276], [6.719, 10.214, 5.844], [3.318, 1.574, 5.586], [5.481, 2.404, 7.37], [0.787, 1.763, 11.776], [0.979, 0.41, 10.938], [8.514, 4.124, 5.971], [2.361, 0.374, 10.085], [6.064, 8.851, 5.22], [6.057, 3.528, 11.102], [7.35, 8.095, 12.19], [1.253, 4.799, 7.681], [3.458, 7.284, 11.531], [6.095, 2.082, 20.869], [8.52, 9.337, 18.468], [7.56, 2.079, 22.261], [10.331, 8.662, 17.745], [7.125, 2.194, 17.191], [0.842, 5.582, 20.872], [0.842, 9.086, 20.868], [0.845, 2.085, 20.878], [8.818, 9.095, 20.671], [3.606, 7.336, 22.628], [7.191, 9.108, 16.939], [5.851, 3.327, 15.294], [9.812, 3.724, 18.933], [6.412, 3.827, 22.691], [3.569, 9.096, 20.672], [8.387, 3.994, 12.898], [2.21, 0.088, 18.376], [3.604, 3.834, 22.638], [4.982, 7.33, 21.162], [7.564, 5.579, 22.26], [4.706, 5.636, 17.117], [1.167, 7.335, 22.68], [8.82, 2.083, 20.679], [4.976, 0.332, 21.161], [5.887, 3.856, 17.282], [4.672, 0.36, 19.054], [7.228, 5.526, 16.997], [10.226, 0.335, 21.163], [9.039, 0.477, 16.872], [6.126, 7.338, 17.277], [3.432, 9.002, 18.549], [6.417, 7.33, 22.687], [3.4, 5.724, 18.566], [0.572, 0.439, 17.164], [7.564, 9.084, 22.257], [3.36, 1.92, 18.571], [9.998, 0.472, 19.062], [0.333, 7.501, 15.726], [2.314, 5.582, 22.257], [6.092, 9.081, 20.872], [2.313, 2.083, 22.266], [8.852, 3.834, 22.635], [1.236, 9.749, 15.722], [1.16, 0.332, 22.69], [10.411, 1.799, 15.264], [7.257, 3.848, 18.928], [2.342, 7.376, 18.301], [7.276, 0.372, 18.912], [8.851, 0.331, 22.636], [10.17, 6.272, 17.686], [2.102, 4.428, 17.858], [8.541, 5.418, 18.544], [6.409, 0.332, 22.686], [4.548, 1.932, 17.066], [3.602, 0.335, 22.634], [1.164, 3.836, 22.692], [10.229, 7.335, 21.159], [8.49, 2.113, 18.629], [5.991, 0.364, 17.254], [10.228, 3.832, 21.166], [7.777, 7.384, 18.719], [8.819, 5.585, 20.675], [8.856, 7.336, 22.628], [3.572, 5.58, 20.675], [2.313, 9.087, 22.256], [3.569, 2.087, 20.68], [4.976, 3.828, 21.166], [3.428, 6.333, 14.547], [6.093, 5.578, 20.876], [8.701, 0.645, 14.72], [4.887, 7.357, 19.04], [6.605, 0.896, 15.186], [9.61, 9.272, 14.732], [8.454, 0.446, 12.711], [1.538, 2.245, 17.453], [8.489, 5.962, 13.192], [0.265, 8.899, 15.339], [4.71, 9.133, 17.068], [0.97, 3.925, 15.841], [0.156, 3.136, 14.98], [4.557, 6.753, 14.869], [0.006, 7.433, 17.114], [7.882, 2.595, 14.343], [10.146, 3.821, 13.97], [1.679, 5.81, 14.955], [4.512, 3.751, 18.989], [9.611, 3.811, 11.391], [1.476, 3.565, 17.051], [9.298, 7.31, 14.378], [6.665, 2.317, 14.976]]}, "run_times": ["melt and quench of 2 cells with the learned potential PET-MAD, 64 runs (162 atoms): 2,270 to 5,914 s each on 4 vCPUs (AMD EPYC, Intel Xeon).", "r²SCAN relaxation, 128 runs (162 atoms): 100 to 643 s each on 16 vCPUs (AMD EPYC, Intel Xeon).", "HSE06 single point, 4 runs (162 atoms): 391 to 588 s each on 16 vCPUs (AMD EPYC)."]}